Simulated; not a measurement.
{"formula": "NaAgSn2Br6", "space_group": "R3", "property": "refractive index and optical absorption", "method": {"name": "r²SCAN+rVV10 by independent particles, moved to HSE06's gap, without excitons, local fields, phonons or spin–orbit coupling", "program": "dft", "known_error": "In our tests on 54 crystals with direct gaps over 1.2 eV, it missed the refractive index measured below the gap by 3% on average, while Abbe numbers were about a quarter too high, and absorption near the edge was often only half the measured."}, "notes": ["The onsets share the error of HSE06's gap. In our tests on 80 compounds of Cu or Ag, HSE06 missed the measured gap by 0.35 eV on average, and was usually too narrow.", "If this is a halide perovskite, its gap with the coupling is far too narrow: in our tests by 0.5 eV with germanium, and in static cubic cells by 1.1 to 2.1 with tin and 1.5 with lead.", "The remaining notes are on the crystal's structure and ground state.", "r²SCAN+rVV10 puts Cu's and Ag's filled d levels too high, so such a compound's gap is typically 1 to 2 eV too narrow, and can close.", "With spin–orbit coupling a gap in r²SCAN+rVV10 is usually too narrow, so it needn't be nearer the real one than the gap without."], "caution": "Some of these results are doubtful; see the notes after them.", "values": {"refractive_index_at_long_wavelengths": 2.16, "electronic_permittivity": 4.68, "refractive_index_at_589_nm": 2.31, "refractive_index_at_589_nm_by_polarisation": {"across c": 2.32, "along c": 2.28}, "birefringence_at_long_wavelengths": 0.027, "birefringence_at_589_nm": 0.04, "abbe_number": 10, "onset_of_direct_absorption_at_1_per_μm_eV": 3.16, "onset_above_band_gap_eV": 0.11, "onset_of_direct_absorption_at_10_per_μm_eV": 3.43, "direct_absorption_at_589_nm_per_μm": 0, "efficiency_of_an_ideal_solar_cell_0.5_μm_thick_by_direct_absorption_percent": 3.0}, "structure": {"cell": {"a": 7.486, "c": 19.587}, "sites": [["Na", "3a", 0, 0, 0], ["Ag", "3a", 0, 0, 0.4956], ["Sn", "3a", 0, 0, 0.1919], ["Sn", "3a", 0, 0, 0.6894], ["Br", "9b", 0.0238, 0.7175, 0.5987], ["Br", "9b", 0.0262, 0.3106, 0.1008]], "relaxed_in": "r²SCAN+rVV10", "starting_structure": "a calculated one from the Alexandria database"}, "ground_state": {"method": "r²SCAN+rVV10", "program": "dft", "energy_above_hull_meV_per_atom": 39, "magnetic_order": "none"}, "notes_on_the_results": {"notes": ["Every transition is moved up by 0.42 eV, which makes the least direct gap 3.16 eV, as in HSE06. The band gap in HSE06 is 3.05 eV, and without phonons nothing is absorbed between the two.", "The transition across r²SCAN+rVV10's least direct gap, at Γ, is allowed: its Kane energy 2|p|²/m is 2.56 eV, as a mean over polarisations (3.8 across c and 0.00 along c). That is summed over the 2 transitions within about 0.03 eV of the lowest.", "The polarisations' onsets lie close together: their spread, from where one reaches 1 per μm to where all do, is 0.04 eV.", "Up to 10 eV, the mean ε₂, smoothed by 0.1 eV, has peaks of 5.7 at 4.1 eV and 6.7 at 5.5 eV.", "Sunlight (AM1.5G) offers 1.6 mA/cm² above the band gap of 3.05 eV, of which a film 500 nm thick on a mirror, with no reflection at its front, absorbs 1.2 by direct transitions. With only the radiative loss of a perfect absorber with that gap, a film's efficiency would be 3.0%.", "Spin–orbit coupling, which is left out, narrows the least direct gap by 0.27 eV, and may move the onsets by as much."]}, "run_times": {"this_property": ["HSE06 single point with band energies (10 atoms, 3×3×3 k-mesh, bands at 2 k-points): 31 s on 16 vCPUs (Intel Xeon).", "r²SCAN+rVV10 single point with independent-particle optics (10 atoms, 4×4×4 k-mesh, 105 bands, k·p interpolation between the k-points): 75 s on 4 vCPUs (Intel Xeon).", "r²SCAN+rVV10 single point with independent-particle optics (10 atoms, 4×4×4 k-mesh, 1 k-point for the optics, 24 empty bands): 77 s on 4 vCPUs (Intel Xeon).", "Together these used 18 vCPU-minutes."]}}